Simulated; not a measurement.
{"series": "TaBr* → Ta* + Br* on Al₃Ta(110)", "what_changes": "the layer that covers the face", "about": "These values are gathered from the members' own records, and the series may have further members that aren't given here. A pair of members is compared in the methods that have both. The methods disagree on it if two put it in opposite orders, each by more than any stated margin, and it's otherwise too close to tell if one is within that margin. Signs are counted likewise. A percentage is null where the mean size is within the margin. Agreement between methods doesn't show that they're right.", "quantities": [{"quantity": "the top above the reactants, in eV", "methods_and_checks": ["Plane-wave PAW DFT. rev-vdW-DF2 made the structures and vibrations, from starts that learned potentials proposed, and r²SCAN+rVV10, optB88-vdW and RPBE are single points on those structures. optB88-vdW is close kin to rev-vdW-DF2, so their agreement shows little. RPBE has no dispersion, so it binds large fragments too weakly, to the slab and to each other. A star marks what is adsorbed. Energies are electronic, with no zero-point energy unless they say so. PET-MAD ran with D3 dispersion. A covered cell keeps its whole layer, and no barrier to getting through that is counted. Against 15 barriers of small molecules on Ru, Rh, Ir and NiAl, derived from measurements (three are those of functionals that match molecular beams, one of them RPBE), the mean absolute error was 0.41 eV (46% of the mean size) in rev-vdW-DF2, 0.50 (55%) in r²SCAN+rVV10, 0.35 (39%) in optB88-vdW and 0.16 (18%) in RPBE. On average rev-vdW-DF2 put the 7 from the gas 0.56 eV (77%) too low, the 5 splittings on the surface 0.29 eV (31%) too low and the 3 recombinations 0.28 eV (22%) too high. In rev-vdW-DF2, 29 differences between them of over 0.2 eV (0.87 on average) were 58% off, and 86% had the right sign. So rev-vdW-DF2 missed our pass mark (0.2 eV and 25%, with differences under 50% off and 85% right in sign). RPBE met it. Trends between faces are barely tested. No measured case had a halogen, a precursor or a large ligand, or was on Mo or a silicide. That check is of clean faces. Among spectators only two values were checked, water's binding among O on Ru and CO's barrier to burning among O on Rh (with 0.44 of a layer, against the measured 0.5), and the mean absolute error was 0.18 eV (20% of the mean size) in rev-vdW-DF2, 0.33 (37%) in r²SCAN+rVV10, 0.18 (21%) in optB88-vdW and 0.27 (30%) in RPBE. These are too few for a pass."], "members": [{"member": "none", "rev-vdW-DF2": 0.88, "r²SCAN+rVV10": 1.14, "optB88-vdW": 0.86, "RPBE": 0.98}, {"member": "I*, 4 in the cell, or 2.9 a nm²", "note": "Its own record lists doubts.", "rev-vdW-DF2": 0.38, "r²SCAN+rVV10": 0.39, "optB88-vdW": 0.35}, {"member": "Al*, 9 in the cell, or 6.5 a nm²", "note": "Its own record lists doubts.", "rev-vdW-DF2": 1.09, "r²SCAN+rVV10": 1.15, "optB88-vdW": 0.98, "RPBE": 1.07}, {"member": "C*, 13 in the cell, or 9.3 a nm²", "note": "Its own record lists doubts. ", "rev-vdW-DF2": 1.42, "r²SCAN+rVV10": 1.52, "optB88-vdW": 1.39, "RPBE": 1.34}, {"member": "Ta*, 25 in the cell, or 17.9 a nm²", "rev-vdW-DF2": 0.06, "r²SCAN+rVV10": 0.11, "optB88-vdW": 0.04, "RPBE": 0.03}]}]}